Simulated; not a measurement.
{"series": "Capture at the (+1/0) level of defects on a site of La in rhombohedral LaAlO₃", "what_changes": "the atom that is put in", "about": "These values are gathered from the members' own records, and the series may have further members that aren't given here. A pair of members is compared in the methods that have both. The methods disagree on it if two put it in opposite orders, each by more than any stated margin, and it's otherwise too close to tell if one is within that margin. Signs are counted likewise. A percentage is null where the mean size is within the margin. Agreement between methods doesn't show that they're right.", "quantities": [{"quantity": "the level above the valence band, in eV", "methods_and_checks": ["DFT, in supercells of 120 to 224 sites, with the screened hybrid HSE06, r²SCAN with 1/ε∞ of exact exchange (DD-r²SCAN), the middle-range hybrid HISS and plain r²SCAN. Each has its own band edges and its own curves, along the line between the two charges' minima. A small v is a vacancy. HSE06's levels passed their lab check, missing 55 measured ones, mostly in Si, Ge and GaN, by 0.13 eV on average (10% of the gap), while HISS's and r²SCAN's failed it. HSE06's differences within a host missed by 0.14 eV, nearly their own mean size, its only three in oxides were about 0.4 eV too shallow, and no gate oxide or silicon nitride was checked."], "members": [{"member": "v_La", "note": "Its own record has further notes.", "HSE06": 0.26, "DD-r²SCAN": 0.73, "HISS": 0.71}, {"member": "Ca_La", "note": "Its own record has further notes.", "DD-r²SCAN": 0.54, "HISS": 0.46}, {"member": "Sr_La", "note": "Its own record has further notes.", "DD-r²SCAN": 0.53, "HISS": 0.46}]}, {"quantity": "the mean of the two charges' relaxation energies, in eV", "methods_and_checks": ["DFT, in supercells of 120 to 224 sites, with the screened hybrid HSE06, r²SCAN with 1/ε∞ of exact exchange (DD-r²SCAN), the middle-range hybrid HISS and plain r²SCAN. Each has its own band edges and its own curves, along the line between the two charges' minima. A small v is a vacancy. These missed their lab check: 20 in HSE06, mostly in GaN, were too large by 0.17 eV on average (53% of their mean), as an offset and not a factor, though changes within a host were good to 28%."], "members": [{"member": "v_La", "note": "Its own record has further notes. HSE06's, DD-r²SCAN's and HISS's rest on an extended curve.", "HSE06": 0.92, "DD-r²SCAN": 1.15, "HISS": 1.31}, {"member": "Ca_La", "note": "Its own record has further notes. HSE06's, DD-r²SCAN's and HISS's rest on an extended curve.", "HSE06": 0.87, "DD-r²SCAN": 1.06, "HISS": 1.26}, {"member": "Sr_La", "note": "Its own record has further notes. DD-r²SCAN's and HISS's rest on an extended curve.", "DD-r²SCAN": 1.01, "HISS": 1.21}], "agreement": {"margin": 0.03, "all methods": {"on_each_member's_sign": {"agree": 3, "disagree": 0}, "on_each_pair's_order": {"agree": 3, "disagree": 0}}, "HISS against DD-r²SCAN": {"on_each_member's_sign": {"agree": 3, "disagree": 0}, "on_each_pair's_order": {"agree": 3, "disagree": 0}, "mean_difference": 0.187, "mean_absolute_difference_as_percent_of_the_mean_size": 17.4, "mean_absolute_difference_in_changes_between_members_as_percent_of_their_mean_size": 28.6}, "HSE06 against DD-r²SCAN": {"on_each_member's_sign": {"agree": 2, "disagree": 0}, "on_each_pair's_order": {"agree": 1, "disagree": 0}, "mean_difference": -0.21, "mean_absolute_difference_as_percent_of_the_mean_size": 19.0, "mean_absolute_difference_in_changes_between_members_as_percent_of_their_mean_size": 44.4}}}, {"quantity": "the classical barrier to capturing a hole, in eV, where the level is in the gap and the curves give one under 2.5", "methods_and_checks": ["DFT, in supercells of 120 to 224 sites, with the screened hybrid HSE06, r²SCAN with 1/ε∞ of exact exchange (DD-r²SCAN), the middle-range hybrid HISS and plain r²SCAN. Each has its own band edges and its own curves, along the line between the two charges' minima. A small v is a vacancy. These missed their lab check: half of 16 in HSE06 were 0.12 to 2.3 eV where the measured activation energy is under 0.09, so a high one doesn't show that the real capture is slow."], "members": [{"member": "v_La", "note": "Its own record has further notes. HSE06's, DD-r²SCAN's and HISS's rest on an extended curve.", "DD-r²SCAN": 0.04, "HISS": 0.07}, {"member": "Ca_La", "note": "Its own record has further notes. HSE06's, DD-r²SCAN's and HISS's rest on an extended curve.", "DD-r²SCAN": 0.04}, {"member": "Sr_La", "note": "Its own record has further notes. DD-r²SCAN's and HISS's rest on an extended curve.", "DD-r²SCAN": 0.04}]}]}